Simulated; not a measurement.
{"fragment": "Ti(CH3)(NH)Cl3", "formula": "TiCH4NCl3", "face": "TiN(100)", "about": "Part of a network of reactions for the thermal atomic layer deposition of TiN on itself. The slab was cut from the crystal at rev-vdW-DF2's lattice (a = 4.230 Å), and is 6.4 Å thick, with its lowest 50% of atoms held and N and Ti outermost. In rev-vdW-DF2 it had the lowest surface energy of 6 endings with the film's own formula, of 6 low-index faces that aren't polar, each in its smallest cell. In rev-vdW-DF2's tests of this slab with Cl, CO and an adatom, a finer k-mesh than the energies' moved an energy of adsorption by up to 0.03 eV (1.4%), a wider cell (where the site was the same) by 0.010 eV (0.5%), and more held layers by 0.12 eV (6.2%), where the percentages are of those energies' mean size. Its low work function can bring the program's warning of density in the vacuum, but 7.5 Å more vacuum moved the energies of NH₃, NH₂ and Br by under 0.001 eV (0.1% of their binding). Vibrations are taken on a rigid slab, so by the reduced mass the stretch of a bond to one of its N, other than H's, can be a quarter or more too low.", "method": "Plane-wave PAW DFT. rev-vdW-DF2 made the structures and vibrations, from starts that learned potentials proposed, and r²SCAN+rVV10, optB88-vdW and RPBE are single points on those structures. optB88-vdW is close kin to rev-vdW-DF2, so their agreement shows little, and RPBE has no dispersion, so it binds large fragments too weakly. A star marks what is adsorbed. Each fragment is alone in its cell on a clean face, where a film that grows is crowded and rough. Energies are electronic, with no zero-point energy unless they say so. The slab is Ti48N48, with its lowest 48 atoms held, in a cell of 1.07 nm² by 25 Å, with a dipole correction. Its k-mesh is 2×2 shifted for structures and 3×3 for energies, which are extrapolated from a Gaussian smearing of 0.2 eV. Each energy had a search for lower electronic states. rev-vdW-DF2's also tested for a magnet, and the other methods have spin only where it found one. Free molecules and solids were relaxed in rev-vdW-DF2 too, in cells and meshes of their own, and each method has one cutoff for them and the slab. Atoms count as bonded within 1.22 times the sum of their covalent radii plus 0.1 Å, and hollows of different stacking aren't told apart. Wavenumbers are with the slab held still, so by the reduced mass the stretch of a bond to one of its atoms is too low, by up to about half where that atom is much the lighter.", "search": "The learned potential PET-MAD relaxed 112 starts, which were made by docking it at random sites. It then tried 96 changes to the lowest. Another learned potential relaxed 144 more starts. DFT relaxed 2 of the proposed structures.", "known_errors": ["Against 9 binding energies of H, O and small molecules on Ru, Rh and Ir, derived from measurements, the mean absolute error was 0.33 eV (29% of the mean size) in rev-vdW-DF2, 0.49 (43%) in r²SCAN+rVV10, 0.33 (29%) in optB88-vdW and 0.29 (25%) in RPBE. In rev-vdW-DF2, all of them were too strong. RPBE's error is mostly that of NH₃ and two alkanes, which it binds too weakly or not at all. In rev-vdW-DF2, 7 differences between them of over 0.2 eV (0.61 on average) were 25% off, and 100% had the right sign. So rev-vdW-DF2 missed our pass mark (0.2 eV and 25%, with differences under 50% off and 85% right in sign). Trends between faces are barely tested. No measured case had a halogen, a precursor or a large ligand, or was on Mo or a compound.", "In all 26 whole reactions that were checked against tabulated enthalpies (of metal halides, carbonyls and RuO₄), all four methods put the way from the gaseous precursor to the film too far uphill, by a mean 1.6 to 1.9 eV a molecule (47% to 57% of the mean size). Their spread doesn't show this error, and how it's shared among the steps is unknown.", "A random 75 early fragments were searched again, about three times as hard and from another seed. In rev-vdW-DF2 that found a state over 0.1 eV lower (3% of a mean formation energy) in 6 of them, by at most 0.8 eV. The larger ones among them had had about 50 to 65 starts on PET-MAD, where later ones have 112."], "first_starts_that_became_something_else_on_PET-MAD": {"Ti(CH3)(NH)Cl2* + Cl*": 12, "Ti(NH)Cl3* + CH3*": 7, "Ti(CH3NH)Cl3*": 6, "Ti(CH3)Cl3* + NH*": 1}, "formation_energy_eV": {"reaction": "Ti(solid) + CH4(g) + 3 HCl(g) + NH3(g) → Ti(CH3)(NH)Cl3* + 3 H2(g)", "rev-vdW-DF2": -6.23, "r²SCAN+rVV10": -7.09, "optB88-vdW": -6.77, "RPBE": -4.19, "range": "2.90 eV, 48% of their mean size (0.86 eV without RPBE)", "signs": "agree"}, "in_rev-vdW-DF2": {"bonded": "Ti to 1 N and 4 Ti; Cl to 1 Ti (×3); N to 1 Ti", "bonds_to_the_slab_Å": {"Ti1–N(s)": [2.27], "Ti1–Ti(s)": [2.97, 3.23, 3.24, 3.37], "Cl6–Ti(s)": [2.44], "Cl7–Ti(s)": [2.47], "Cl8–Ti(s)": [2.47], "N9–Ti(s)": [1.97]}, "own_bonds_Å": {"Ti1–C2": 2.12, "Ti1–Cl6": 2.61, "Ti1–Cl7": 2.43, "Ti1–Cl8": 2.43, "Ti1–N9": 1.85}, "bader_charge_e": -1.36, "bader_charges_e": {"Ti1": 1.9, "C2": -0.4, "Cl6": -0.68, "Cl7": -0.65, "Cl8": -0.65, "N9": -1.24}, "work_function_eV": {"clean": 3.17, "with_it": 4.81}, "d_band_centre_of_the_bonded_atoms_when_clean_eV": 0.79, "largest_move_of_a_slab_atom_Å": 0.27, "wavenumbers_cm-1": "71 83 89 105 113 137 143 151 171 184 211 222 230 237 261 298 430 468 471 529 544 602 652 1096 1376 1379 2928 3014 3017 3415", "poses_and_their_eV_above_it_on_the_structures_mesh": [["Ti to 1 N and 4 Ti; Cl to 1 Ti (×3); N to 1 Ti", 0.0], ["Ti to 1 N and 4 Ti; C to 1 Ti; Cl to 1 Ti (×2); N to 1 Ti", 0.22]], "structure_Å": "Ti1 0.00 0.00 2.38; C2 0.16 0.04 4.50; H3 -0.83 -0.13 4.94; H4 0.85 -0.75 4.84; H5 0.54 1.02 4.83; Cl6 -2.55 -0.51 2.44; Cl7 -0.71 2.32 2.44; Cl8 0.24 -2.42 2.44; N9 1.80 0.36 2.08; H10 2.56 0.50 2.75; Ti(s) 1.88 0.38 0.11; Ti(s) -2.35 -0.47 0.01; Ti(s) 0.18 -2.17 -0.02; Ti(s) -0.66 2.07 -0.02; N(s) -0.23 -0.05 0.12"}, "run_times": ["a search for a fragment's poses with the learned potential PET-MAD (106 atoms): 955 s on 16 vCPUs (AMD EPYC).", "relaxations with a learned potential, and not DFT (106 atoms): 28 s on one shared H100.", "rev-vdW-DF2 relaxation of a slab, 3 runs (96 to 106 atoms): 72 to 354 s each on 16 vCPUs (AMD EPYC, Intel Xeon).", "rev-vdW-DF2 single point on a slab, with a search for lower electronic states, 3 runs (96 to 106 atoms): 53 to 395 s each on 16 vCPUs (AMD EPYC, Intel Xeon).", "r²SCAN+rVV10 single point on a slab, with a search for lower electronic states, 2 runs (96 to 106 atoms): 141 to 262 s each on 16 vCPUs (AMD EPYC).", "optB88-vdW single point on a slab, with a search for lower electronic states, 2 runs (96 to 106 atoms): 53 to 83 s each on 16 vCPUs (AMD EPYC).", "RPBE single point on a slab, with a search for lower electronic states, 2 runs (96 to 106 atoms): 125 to 151 s each on 16 vCPUs (Intel Xeon).", "rev-vdW-DF2 force constants of an adsorbate by finite differences in the DFT code, 2 runs (106 atoms): 438 to 645 s each on 16 vCPUs (AMD EPYC, Intel Xeon)."]}